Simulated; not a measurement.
{"formula": "CdRhF5", "space_group": "C2/c", "property": "orbital make-up of the electronic states", "method": {"name": "r²SCAN, with Löwdin's projections of the states", "program": "our DFT code", "known_error": "In our tests on 61 crystals, our DFT code and VASP agreed within 0.05 eV on a centre and 1 point on a share nine times in ten, but another choice of orbitals often changes a share by 10 to 60% of itself, and typically moves a centre by 0.1 eV, or by 0.3 for an early metal's d and 0.7 for a metal's p."}, "notes": ["Our DFT code projects the states on free atoms' orbitals, made orthogonal by Löwdin's method, and our own script averages over energy, so counts and shares are approximate.", "A shell's centre is the mean energy of the middle 80% of its filled states, over all its element's atoms, and its marks are the means around their 10% and 90% points. Its count includes its share of the bonds, so a formally empty shell has one too.", "What a shell has below the lowest energy that is counted, as in the 2s bands of N, O and F, is left out, so its count can be short.", "In our tests against measurement (in arXiv:1505.05245 and arXiv:2007.11150), r²SCAN put the d states of Zn and Cd 1.6 to 3.2 eV too high.", "Energies are from the valence-band top, and states are counted down to −12 eV, or −17 for Cd 4d. A shell may have gaps between its marks, so its centre is a mean and needn't be a level. Weight in a distant band can pull a mark far out, and the centre too.", "The shares of the highest filled and the lowest empty state are means over any states that are degenerate with them. Those within 0.3 eV can differ, since a flatter band nearby can outweigh that state.", "The rest of the states lies in shells that aren't named, such as most elements' outer s, or in no orbital, as between the atoms. Most metals' empty p shells aren't projected on, so their neighbours' counts and shares take in part of that weight.", "The remaining notes are on the crystal's structure and ground state.", "In our tests on compounds of Rh, Ir, Pd, Pt or Au with oxygen or a halogen, the gap in r²SCAN was typically 30 to 50% narrower than HSE06's, which may itself be too wide."], "values": {"filled_shells": {"Cd 4d": {"electrons_per_atom": 9.9, "centre_eV": -6.99, "lower_mark_eV": -7.8, "upper_mark_eV": -4.5}, "Rh 4d": {"electrons_per_atom": 7.0, "centre_eV": -2.03, "lower_mark_eV": -6.6, "upper_mark_eV": -0.2}, "F 2p": {"electrons_per_atom": 5.6, "centre_eV": -4.43, "lower_mark_eV": -7.1, "upper_mark_eV": -2.5}}, "shares_within_0.3_eV_of_the_valence_band_top_percent": {"Rh 4d": 70, "F 2p": 28, "the rest": 2}, "shares_within_0.3_eV_of_the_conduction_band_bottom_percent": {"Rh 4d": 72, "F 2p": 18, "the rest": 9}, "shares_of_the_highest_filled_state_percent": {"Rh 4d": 70, "F 2p": 29, "the rest": 1}, "shares_of_the_lowest_empty_state_percent": {"Rh 4d": 71, "F 2p": 14, "the rest": 16}}, "structure": {"cell": {"a": 8.904, "b": 6.528, "c": 7.538, "beta": 113.87}, "sites": [["Cd", "4e", 0, 0.4622, 0.25], ["Rh", "4a", 0, 0, 0], ["F", "4e", 0, 0.0958, 0.25], ["F", "8f", 0.0297, 0.299, 0.9793], ["F", "8f", 0.2365, 0.0543, 0.6305]], "relaxed_in": "r²SCAN", "starting_structure": "a calculated one from the Alexandria database"}, "ground_state": {"method": "r²SCAN", "program": "our DFT code", "energy_above_hull_meV_per_atom": 51, "magnetic_order": "none"}, "run_times": {"this_property": ["Our DFT code, r²SCAN single point with density of states (14 atoms, 100 k-points, 968-point k-mesh for the density of states): 42 s on 16 vCPUs (Intel Xeon)."]}}